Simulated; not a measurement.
{"formula": "BaGe2", "space_group": "Pnma", "property": "point defect", "of": {"defect": "Ge vacancy", "site": ["Ge", "4c", 0.422, 0.25, 0.5908]}, "method": {"name": "DD-RSH-CAM supercell at one k-point, with the atoms held where r²SCAN left them after a search in PBEsol, and corrected for its size", "program": "VASP 6.6.1, with our DFT code for the band gap and the permittivities, and pydefect 0.10.1 for the correction"}, "notes": ["Each charge's spin was chosen at a k-point that splits degenerate levels, and in PBEsol unless another came close there, so a higher one may be the true one."], "caution": "Some of these results are doubtful; see the notes after them.", "values": {"host_band_gap_eV": 0.97, "stable_charges": [2, 1, 0, -1], "transition_levels": [{"charges": "+2/+1", "above_valence_band_eV": 0.14, "below_conduction_band_eV": 0.83}, {"charges": "+1/0", "above_valence_band_eV": 0.43, "below_conduction_band_eV": 0.54}, {"charges": "0/-1", "above_valence_band_eV": 0.87, "below_conduction_band_eV": 0.1}]}, "structure": {"cell": {"a": 9.181, "b": 6.844, "c": 11.704}, "sites": [["Ba", "4c", 0.0137, 0.25, 0.1918], ["Ba", "4c", 0.3457, 0.25, 0.9057], ["Ge", "4c", 0.1955, 0.25, 0.4608], ["Ge", "4c", 0.422, 0.25, 0.5908], ["Ge", "8d", 0.1933, 0.0647, 0.6482]], "relaxed_in": "r²SCAN", "starting_structure": "a calculated one from the Materials Project"}, "ground_state": {"method": "r²SCAN", "program": "our DFT code", "energy_above_hull_meV_per_atom": 0, "magnetic_order": "none"}, "notes_on_the_results": {"notes": ["Charges from +2 to −2 were calculated, in a supercell of 48 atoms whose images lie 11.5 Å apart. There, at one mean-value k-point, away from Γ, VASP relaxed 14 defect structures with PBEsol, and then, with r²SCAN, the best at each charge that the defect held. A relaxation stops, often at its first step in the second functional, once it is predicted to gain under 4 meV more in the first or 8 meV in the second, and that gain is counted. One that runs out of steps may have up to 50 meV left. The size correction (after Kumagai and Oba) uses a static permittivity of 18.2 to 19.6 by axis. Of three sites it is on the one that is lowest at a charge of 0, by 0.21 and 0.52 eV in PBEsol. Its other charges were started only there, and on another site its levels may differ.", "VASP then ran DD-RSH-CAM on five of the defect's structures and on the perfect cell, with the atoms held. Those are the states that were stable in r²SCAN or might become so, and the hybrid hasn't tested any other charge. The valence-band top is the perfect cell's highest level, moved by r²SCAN's step from its k-point to the true top, and the gap of 1.0 eV is DD-RSH-CAM's by our DFT code. DD-RSH-CAM's share of exact exchange falls from 100% at short range to 9% at long range, which is the inverse of the crystal's electronic permittivity, and is half way between at 0.4 Å.", "As the Fermi level rises through the gap, the defect's charge goes from +2 to +1, then 0, then −1. (+2/+1) lies 0.14 eV above the valence-band top and 0.83 eV below the conduction-band bottom. (+1/0) lies 0.43 eV above the valence-band top and 0.54 eV below the conduction-band bottom. (0/−1) lies 0.87 eV above the valence-band top and 0.10 eV below the conduction-band bottom.", "Counting from the valence-band top, the study from r²SCAN's energies, in HSE06's gap of 1.0 eV, has (+2/+1) at 0.06 eV; (+1/0) at 0.36 eV. That puts (+2/+1) 0.93 eV and (+1/0) 0.63 eV below HSE06's conduction-band bottom.", "At a charge of 0, with two unpaired electrons and 56% of the atoms' spin on three Ge, its 3 nearest Ge (at first 2.54 to 2.58 Å away) move by up to 0.1 Å outwards and 0.2 Å inwards. At a charge of −1, with one unpaired electron and 53% of the atoms' spin on two Ge, its 3 nearest Ge (at first 2.54 to 2.58 Å away) move by up to 0.2 Å outwards and 0.2 Å inwards. At a charge of +1, with one unpaired electron and 58% of the atoms' spin on three Ge, its 3 nearest Ge (at first 2.54 to 2.58 Å away) move by up to 0.2 Å outwards and 0.3 Å inwards. At a charge of +2, its 3 nearest Ge (at first 2.54 to 2.58 Å away) move by up to 0.2 Å outwards and 0.2 Å inwards.", "That near the valence-band top, and at so high a charge, (+2/+1) may not lie in the gap at all, given the error of the correction for the cell's size.", "The level (0/−1) lies so near the conduction-band bottom that the charge −1 may not be stable.", "The remaining notes are on the crystal's structure and ground state.", "At its size, the gap in r²SCAN is typically 20 to 40% too narrow, by our tests, and can be under half the real one."], "on_the_method": {"known_error": "This sort of defect wasn't checked systematically, but donors' levels deeper than 0.1 eV were 0.4 eV from measured ones on average, and anion vacancies' 0.2 eV."}}, "run_times": {"this_property": ["Our DFT code, r²SCAN DFPT permittivity and Born charges with their ground state (24 atoms, 36 k-points, further k-points of its own for the field's response): 3.8 min on 16 vCPUs (AMD EPYC).", "Our DFT code, RPA@r²SCAN dielectric matrix at one q-point with its ground state (24 atoms, 2 k-points, 3,068 empty bands, 100 eV screening cutoff): 5.3 min on 16 vCPUs (AMD EPYC).", "Our DFT code, DD-RSH-CAM single point (24 atoms, 18 k-points): 3.2 min on 32 vCPUs (Intel Xeon).", "Our DFT code, DD-RSH-CAM's screened stand-in single point with band energies (24 atoms, 18 k-points, bands at 3 k-points): 6.4 min on 32 vCPUs (AMD EPYC).", "Our DFT code, r²SCAN single point (24 atoms, 18 k-points): 90 s on 4 vCPUs (AMD EPYC 7R43).", "Our DFT code, HSE06 single point with band energies (24 atoms, 18 k-points, bands at 3 k-points): 4.5 min on 32 vCPUs (AMD EPYC).", "Our DFT code, r²SCAN single point with band energies (24 atoms, 32 k-points, bands at 4 k-points): 45 s on 4 vCPUs (Intel Xeon 6975P-C).", "Our DFT code, r²SCAN DFPT Γ-point phonons, permittivity and Born charges with their ground state (24 atoms, 36 k-points, further k-points of its own for the field's response): 10 min on 16 vCPUs (AMD EPYC).", "pydefect, finite-size charge corrections, 17 runs: 2 to 3 s each on 4 vCPUs (AMD EPYC), summing to 36 s.", "Its runs, timed or not, include those on the perfect crystal, and the semilocal search for the defect's structures."]}}